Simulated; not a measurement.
{"fragment": "Ni(CH2CHCH2)Cp", "formula": "NiC8H10", "covered_by": "Si*, 14 in the cell, or 13.4 a nm²", "abbreviations": {"Cp": "cyclopentadienyl, C5H5"}, "face": "δ-Ni₂Si(100)", "about": "Part of a network of reactions for the thermal atomic layer deposition of Ni2Si on itself. The slab was cut from the crystal at rev-vdW-DF2's lattice (a = 5.016, b = 3.715, c = 7.040 Å), and is 6.9 Å thick, with its lowest 44% of atoms held and Ni outermost. In rev-vdW-DF2 it had the lowest surface energy, by only 1 to 3%, of 57 endings of 9 low-index faces that aren't polar, each in its smallest cell, at chemical potentials midway between those of the film's equilibria with its two neighbouring solids. In rev-vdW-DF2's tests of this slab with Cl, CO and an adatom, a finer k-mesh than the energies' moved an energy of adsorption by up to 0.007 eV (0.5%), a wider cell (where the site was the same) by 0.009 eV (0.7%), and more held layers by 0.07 eV (5.0%), where the percentages are of those energies' mean size. The film is taken to be this form of the crystal, though it may grow in another, or be amorphous.", "method": "Plane-wave PAW DFT in our DFT code. rev-vdW-DF2 made the structures and vibrations, from starts that learned potentials proposed, and r²SCAN+rVV10, optB88-vdW and RPBE are single points on those structures. optB88-vdW is close kin to rev-vdW-DF2, so their agreement shows little. RPBE has no dispersion, so it binds large fragments too weakly, to the slab and to each other. A star marks what is adsorbed. Energies are electronic, with no zero-point energy unless they say so. PET-MAD ran with D3 dispersion. The slab is Ni48Si24, with its lowest 32 atoms held, in a cell of 1.05 nm² by 27.5 Å, with a dipole correction. Its k-mesh is 2×2 shifted for structures and 3×3 for energies, which are extrapolated from a Gaussian smearing of 0.2 eV. Each energy had a search for lower electronic states. rev-vdW-DF2's also tested for a magnet, and the other methods have spin only where it found one. In a bond or a structure the slab's atoms are marked (s) and the layer's (l), and z is from the slab's highest atom under the layer alone. Atoms count as bonded within 1.22 times the sum of their covalent radii plus 0.1 Å, and hollows of different stacking aren't told apart. Wavenumbers are with the slab held still, so by the reduced mass the stretch of a bond to one of its atoms is too low, by up to about half where that atom is much the lighter. The layer is held still too, so the stretch of a heavy atom's bond to one of its light atoms can be several times too low. The layer serves as the surface. Its atoms stay near their places in the lowest arrangement found in which all touch the slab, and none of the slab's moves by over about 1.8 Å. Each energy is taken against that layer alone. Whatever the equation names is added to the whole layer. Whether such a layer would form, or last at a process's temperature, isn't tested here.", "the_layer_alone_in_rev-vdW-DF2": {"copies_by_their_bonds": {"Si to 2 Ni": 4, "Si to 3 Ni and 2 Si": 4, "Si to 2 Ni and 1 Si": 2, "Si to 3 Ni and 1 Si": 2, "Si to 1 Ni": 2}, "contacts_of_bonding_length_between_copies": {"Si–Si": 18}}, "known_errors": ["Against 9 binding energies of H, O and small molecules on Ru, Rh and Ir, derived from measurements, the mean absolute error was 0.33 eV (29% of the mean size) in rev-vdW-DF2, 0.49 (43%) in r²SCAN+rVV10, 0.33 (29%) in optB88-vdW and 0.29 (25%) in RPBE. In rev-vdW-DF2, all of them were too strong. RPBE's error is mostly that of NH₃ and two alkanes, which it binds too weakly or not at all. In rev-vdW-DF2, 7 differences between them of over 0.2 eV (0.61 on average) were 25% off, and 100% had the right sign. So rev-vdW-DF2 missed our pass mark (0.2 eV and 25%, with differences under 50% off and 85% right in sign). Trends between faces are barely tested. No measured case had a halogen, a precursor or a large ligand, or was on Mo or a compound.", "In all 26 whole reactions that were checked against tabulated enthalpies (of metal halides, carbonyls and RuO₄), all four methods put the way from the gaseous precursor to the film too far uphill, by a mean 1.6 to 1.9 eV a molecule (47% to 57% of the mean size). Their spread doesn't show this error, and how it's shared among the steps is unknown.", "That check is of clean faces. Among spectators only two values were checked, water's binding among O on Ru and CO's barrier to burning among O on Rh (with 0.44 of a layer, against the measured 0.5), and the mean absolute error was 0.18 eV (20% of the mean size) in rev-vdW-DF2, 0.33 (37%) in r²SCAN+rVV10, 0.18 (21%) in optB88-vdW and 0.27 (30%) in RPBE. These are too few for a pass.", "A lower arrangement may exist. A fragment that is no step's reactant has seldom had such a start.", "Of 161 random states and tops on covered faces, a search twice as long from another seed found one lower by over 0.1 eV for 29 (18%), by 1.12 eV at most, and only a higher one for 25. It found one for 1 of the 2 that had none.", "In 14 random cases with no spin in the narrower cells, VASP's r²SCAN+rVV10 gave the saddles' heights over their two ends within 0.008 eV of this program's on average (1.0% of their mean size), and 0.04 eV at worst."], "search": "The learned potential PET-MAD relaxed 112 starts, and then 96 changes to the lowest. The starts brought the free molecule down onto the layer, and as that could bond its centre to the surface, 72 more were docked. Another learned potential relaxed the lowest again, with more starts. DFT relaxed 3 of the proposed structures.", "reaction": "Ni(CH2CHCH2)Cp(g) → Ni(CH2CHCH2)(Cp)*", "its_energy_eV": {"covered": {"rev-vdW-DF2": -2.26, "r²SCAN+rVV10": -2.6, "optB88-vdW": -2.33, "RPBE": -0.98, "range": "1.62 eV, 79% of their mean size (0.34 eV without RPBE)", "signs": "agree"}, "clean": {"rev-vdW-DF2": -3.25, "r²SCAN+rVV10": -3.56, "optB88-vdW": -3.1, "RPBE": -1.29}}, "rise_from_the_clean_face_eV": {"rev-vdW-DF2": 0.99, "r²SCAN+rVV10": 0.97, "optB88-vdW": 0.77, "RPBE": 0.32, "range": "0.67 eV, 88% of their mean size (0.22 eV without RPBE)", "signs": "agree"}, "in_rev-vdW-DF2": {"bonded": "Ni to 1 Si; C to 1 Si", "bonded_on_the_clean_face": "Ni to 3 Ni and 2 Si; C to 2 Ni; C to 1 Ni (×5)", "bonds_to_the_slab_Å": {"Ni1–Si(l)": [2.24], "C2–Si(l)": [1.94]}, "own_bonds_Å": {"Ni1–C5": 2.08, "C2–C5": 1.5, "Ni1–C7": 2.0, "C5–C7": 1.41, "Ni1–C10": 2.21, "Ni1–C12": 2.13, "C10–C12": 1.41, "Ni1–C14": 2.04, "C12–C14": 1.44, "Ni1–C16": 2.12, "C14–C16": 1.43, "Ni1–C18": 2.19, "C10–C18": 1.43, "C16–C18": 1.42}, "bader_charge_e": -0.65, "bader_charges_e": {"Ni1": 0.31, "C2": -0.6, "C5": -0.08, "C7": -0.13, "C10": -0.09, "C12": -0.1, "C14": -0.13, "C16": -0.1, "C18": -0.1}, "work_function_eV": {"the_layer_alone": 4.92, "with_it": 4.01}, "structure_Å": "Ni1 0.00 0.00 3.83; C2 -1.11 2.84 3.24; H3 -0.61 3.76 2.88; H4 -2.00 3.16 3.80; C5 -0.19 2.05 4.12; H6 -0.42 2.11 5.19; C7 1.12 1.65 3.79; H8 1.55 1.91 2.81; H9 1.87 1.52 4.58; C10 0.72 -0.96 5.69; H11 1.57 -0.63 6.28; C12 0.78 -1.84 4.58; H13 1.66 -2.34 4.19; C14 -0.56 -1.95 4.05; H15 -0.87 -2.60 3.23; C16 -1.44 -1.17 4.87; H17 -2.51 -1.06 4.74; C18 -0.64 -0.54 5.85; H19 -0.99 0.16 6.61; Si(l) -0.21 -0.09 1.60; Si(l) -1.73 1.83 1.70"}, "notes": ["Ni(CH2CHCH2)(Cp)* is bound differently on the clean face (Ni to 3 Ni and 2 Si; C to 2 Ni; C to 1 Ni (×5)), so the two faces' values are of unlike states."], "doubts": ["Some of these results are doubtful; see the notes after them."], "notes_on_the_results": {"doubts": ["Ni(CH2CHCH2)(Cp)* moves an atom of the slab or the layer by 0.77 Å, so it doesn't simply lie on the face as that was cut.", "Ni(CH2CHCH2)(Cp)* on the clean face has a ring that lies on the slab, and holds its Ni by only one carbon, so it's well on the way to splitting."]}, "run_times": ["a search for a fragment's layers with the learned potential PET-MAD (97 atoms): 3,870 s on 16 vCPUs (AMD EPYC).", "anneals by molecular dynamics, and relaxations with a learned potential, and not DFT (86 atoms): 100 s on one shared H100.", "relaxations with a learned potential, and not DFT, 2 runs (86 to 105 atoms): 1 to 18 s each on one shared H100.", "rev-vdW-DF2 relaxation of a slab in our DFT code, 8 runs (86 to 105 atoms): 56 to 410 s each on 16 vCPUs (AMD EPYC, Intel Xeon).", "rev-vdW-DF2 single point on a slab in our DFT code, with a search for lower electronic states, 4 runs (86 to 105 atoms): 29 to 311 s each on 16 vCPUs (AMD EPYC).", "a search for a fragment's poses with the learned potential PET-MAD (105 atoms): 2,789 s on 16 vCPUs (Intel Xeon).", "r²SCAN+rVV10 single point on a slab in our DFT code, with a search for lower electronic states, 2 runs (86 to 105 atoms): 148 to 289 s each on 16 vCPUs (AMD EPYC).", "optB88-vdW single point on a slab in our DFT code, with a search for lower electronic states, 2 runs (86 to 105 atoms): 52 to 109 s each on 16 vCPUs (AMD EPYC, Intel Xeon).", "RPBE single point on a slab in our DFT code, with a search for lower electronic states, 2 runs (86 to 105 atoms): 68 to 156 s each on 16 vCPUs (Intel Xeon).", "rev-vdW-DF2 single point on a slab in our DFT code, with a search for lower electronic states (105 atoms): 208 s on 32 vCPUs (AMD EPYC).", "rev-vdW-DF2 force constants of an adsorbate by finite differences in our DFT code, 4 runs (105 atoms): 522 to 1,819 s each on 16 vCPUs (AMD EPYC, Intel Xeon)."]}